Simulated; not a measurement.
{"formula": "Ti3InC", "space_group": "Cmcm", "property": "optical response and colour of a metal", "method": {"name": "r²SCAN", "program": "dft", "known_error": "In our tests on 21 metals, its reflectance near 633 nm missed the measured one by 4 percentage points in the median, but by 19 to 28 in copper, TiN and AuAl₂, and in an earlier test by 38 in VN."}, "notes": ["The spectrum is that of independent particles, without local fields or spin–orbit coupling. The free electrons' damping isn't calculated, but taken as 0.1 eV. The transitions between bands are smeared by 0.1 eV, and their lifetimes, which would smooth peaks and dips, are left out.", "A reflectance is a flat surface's at normal incidence, and the colour is that of its mirror reflection in daylight. They and ε are means over polarisations. The film is free-standing and has that mean ε, and the sunlight is AM1.5G. The sphere is far smaller than the wavelength, and a value for a range is a mean over photon energy.", "The lowest plasmon is taken as the first energy at which ε₁ rises through zero with an ε₂ under 2, or under 5 if that zero is sharp. The strongest peak of energy loss can lie far higher. Over 8 eV ε₁ often grazes zero, so the plasmon can be many eV wide, and another zero could have counted. Its energy hasn't been tested against measurement."], "values": {"unscreened_plasma_energy_of_free_electrons_eV": 3.33, "least_unscreened_plasma_energy_over_polarisations_eV": 1.89, "polarisation_of_plasmon_and_onset": "along a", "lowest_plasmon_eV": 15.86, "interband_onset_eV": null, "reflectance_percent": {"450 nm": 44, "550 nm": 49, "633 nm": 49, "650 nm": 50}, "permittivity_at_633_nm": {"ε1": 4.4, "ε2": 19}, "interband_ε2": {"0.5 eV": 43, "0.75 eV": 20, "1 eV": 16, "1.25 eV": 23, "1.5 eV": 20, "2 eV": 19, "3 eV": 13, "5 eV": 12}, "colour_CIELAB": {"L*": 75, "a*": -2, "b*": 4, "C*": 5}, "sunlight_absorbed_by_an_opaque_piece_percent": 49, "daylight_through_a_10_nm_film_percent": 25, "width_of_hyperbolic_range_eV": 0.0, "absorption_of_a_small_sphere_in_water_um2_per_um3": {"400 to 700 nm": 15, "700 to 1350 nm": 5.4}, "mean_interband_ε2_from_800_to_2500_nm": 22}, "structure": {"cell": {"a": 3.146, "b": 11.36, "c": 8.645}, "sites": [["Ti", "4c", 0, 0.0249, 0.25], ["Ti", "8f", 0, 0.3805, 0.0344], ["In", "4c", 0, 0.7459, 0.25], ["C", "4a", 0, 0, 0]], "relaxed_in": "r²SCAN", "starting_structure": "a calculated one from the Alexandria database"}, "ground_state": {"method": "r²SCAN", "program": "dft", "energy_above_hull_meV_per_atom": 35, "magnetic_order": "none"}, "notes_on_the_results": {"notes": ["The free electrons' plasma energy is 3.33 eV (4.5 along a, 1.9 along b and 3.1 along c). The plasmon is given for light polarised along a, where the crystal conducts best. That polarisation's ε₁ first rises through zero at 1.14 eV, but with an ε₂ of 20 that is too damped to count as a plasmon. The lowest zero that is sharp, or has little loss, is the plasmon at 15.86 eV.", "Up to 8 eV, the mean ε₂ of the transitions between bands has a local peak of 23 at 1.3 eV. For light polarised along a, the ε₂ of the transitions between bands is already over 1 at 0.3 eV, the lowest energy that is looked at, so no onset is given. A clear window, in which it stays under 1 just above the plasmon, is looked for only where the plasmon lies under 5 eV.", "At 633 nm, depending on the polarisation, it reflects 45% along a, 51% along b and 52% along c, a contrast of 7 points.", "The absorption of a small sphere of it in water has no strong, clear peak between 0.5 and 5 eV, but rises to 42 μm² per μm³ by 5 eV. The sphere's plasmon needs ε₁ near −3.5 and a small ε₂.", "From 5.01 eV to 6.15 eV, ε₁ is negative for one polarisation and positive for another, and that is the widest of several such stretches. But to count as hyperbolic it has to be larger in size than ε₂ in both, and no such range is 0.05 eV wide. Within that stretch it comes nearest at 5.71 eV, where ε is 1.8 + 9.9i along a, −1.8 + 9.7i along b and −1.3 + 9.2i along c.", "The remaining notes are on the crystal's structure and ground state.", "The crystal lies 35 meV per atom above another structure of this formula, one from the Materials Project in space group Pm-3m."]}, "run_times": {"this_property": ["r²SCAN single point with independent-particle optics (10 atoms, 432 k-points, 216-point k-mesh for the optics, 134 bands, k·p interpolation between the k-points): 2.2 min on 4 vCPUs (Intel Xeon)."]}}